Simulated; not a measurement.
{"formula": "MgGa2GeN4", "space_group": "I-42m", "property": "point defect", "of": {"defect": "O on N's site"}, "method": {"name": "HSE06 supercell at one k-point, with the atoms held where r²SCAN left them after a search in PBEsol, and corrected for its size", "program": "VASP 6.6.1, with our DFT code for the band gap and the permittivities, and pydefect 0.10.1 for the correction", "known_error": "Twenty donors' levels were 0.13 eV from measured ones on average, but the eight deeper than 0.1 eV were 0.3 off and the worst 1.2."}, "notes": ["Charges from +1 to −1 were calculated, in a supercell of 80 atoms whose images lie 9.9 Å apart. There, at one mean-value k-point, away from Γ, VASP relaxed eleven defect structures with PBEsol, and then, with r²SCAN, the best at each charge that the defect held. A relaxation stops, often at its first step in the second functional, once it is predicted to gain under 4 meV more in the first or 8 meV in the second, and that gain is counted. One that runs out of steps may have up to 50 meV left. The size correction (after Kumagai and Oba) uses a static permittivity of 9.1 to 9.7 by axis.", "Only the nearest neighbours are listed, so longer bonds may be left out.", "The remaining notes are on the crystal's structure and ground state.", "The gap in r²SCAN is typically 20 to 30% too narrow, by our tests."], "caution": "Some of these results are doubtful; see the notes after them.", "structure": {"cell": {"a": 4.574, "c": 8.815}, "sites": [["Mg", "2a", 0, 0, 0], ["Ga", "4d", 0, 0.5, 0.25], ["Ge", "2b", 0, 0, 0.5], ["N", "8i", 0.2319, 0.2319, 0.3742]], "relaxed_in": "r²SCAN", "starting_structure": "a calculated one from the Alexandria database"}, "values": {"host_band_gap_eV": 3.43, "stable_charges": [1, 0], "transition_levels": [{"charges": "+1/0", "above_valence_band_eV": 3.39, "below_conduction_band_eV": 0.03, "kind": "shallow donor"}]}, "ground_state": {"method": "r²SCAN", "program": "our DFT code", "energy_above_hull_meV_per_atom": 24, "magnetic_order": "none"}, "notes_on_the_results": {"notes": ["VASP then ran HSE06 on two of the defect's structures and on the perfect cell, with the atoms held. Those are the states that were stable in r²SCAN or might become so, and the hybrid hasn't tested any other charge. The valence-band top is the perfect cell's highest level, moved by r²SCAN's step from its k-point to the true top, and the gap of 3.4 eV is HSE06's by our DFT code.", "As the Fermi level rises through the gap, the defect's charge goes from +1 to 0. (+1/0) is shallow: no deeper state of its electron was found, and a hydrogen-like model with a calculated band mass of 0.21 free-electron masses binds it by roughly 0.034 eV. No negative state was found to be stable in the gap.", "Counting from the valence-band top, the study from r²SCAN's energies, in the same gap, has (+1/0) shallow, about 0.034 eV from the conduction-band bottom by a hydrogen-like model.", "At a charge of +1, it has 1 Ge at 1.94 Å, 2 Ga at 2.04 Å and 1 Mg at 2.07 Å, where N had 1 Ge at 1.87 Å, 2 Ga at 1.96 Å and 1 Mg at 2.06 Å.", "In HSE06 some of the charge is in a band at a charge of 0, so that state is left out.", "At a charge of −1 the extra electrons spread widely from each of the search's usual starting structures that settled in PBEsol, whose conduction band lies too low. So four distorted starting structures were relaxed again at a k-point where that band lies 1.01 eV higher. The lowest structure that kept those electrons localised was relaxed in r²SCAN at the usual k-point, and kept them there too.", "These further numbers aren't settled. A state at a charge of 0 isn't counted, since some of the charge is in a band. If it is counted, then by HSE06's own states, at +1 and 0, (+1/0) lies 0.38 eV inside the conduction band. The energy of so spread an electron depends on the cell. At its one k-point, the perfect crystal's lowest empty level lies 0.91 eV above the conduction-band bottom, and the electron gains up to 0.14 eV by exchange with itself.", "A shallow level's depth isn't the hybrid's own, since the model takes its mass and permittivity from the study in r²SCAN. HSE06 often makes so wide a gap too narrow, by a few tenths of an eV or, in the widest, by over 2 eV, so levels may lie further from one edge or both than is given, and one just inside the true gap may be missed."]}, "run_times": {"this_property": ["Our DFT code, r²SCAN single point (8 atoms, 5×5×5 k-mesh): 6 s on 4 vCPUs (AMD EPYC).", "Our DFT code, HSE06 single point with band energies (8 atoms, 5×5×5 k-mesh, bands at 1 k-point): 22 s on 16 vCPUs (AMD EPYC).", "Our DFT code, r²SCAN single point with band energies (8 atoms, 245 k-points, bands at 4 k-points): 7 s on 4 vCPUs (AMD EPYC).", "Our DFT code, r²SCAN DFPT Γ-point phonons, permittivity and Born charges with their ground state (8 atoms, 147 k-points, further k-points of its own for the field's response): 18 s on 16 vCPUs (AMD EPYC).", "pydefect, finite-size charge corrections, 15 runs: 2 to 4 s each on 4 vCPUs (AMD EPYC), summing to 43 s.", "Its runs, timed or not, include those on the perfect crystal, and the semilocal search for the defect's structures."]}}